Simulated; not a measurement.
{"material": "amorphous Si₇₉Ti₁₃Al₈ oxide", "family": "silicate glasses and oxynitrides", "design": {"base": "Si", "second": "Al", "second_percent": 8, "third": "Ti", "third_percent": 13, "fourth": null, "fourth_percent": 0, "nitrogen": 0}, "nominal_atomic_percent": {"Al": 2.7, "O": 66.22, "Si": 26.69, "Ti": 4.39}, "method": "One cell of this glass, which learned potentials quenched from the melt and DFT then relaxed. One cell's values scatter about the glass's. Springs kept the hot anions from pairing. So fast a quench leaves more disorder than a real glass has, and the composition may really crystallise or unmix. VASP then calculated the cells in r²SCAN+rVV10 at one k-point, without spin. A learned potential proposes how the ions follow a strain or a field, and directions in which it slides are pinned. That can leave one cell's modulus a fifth too high. The moduli are Voigt's averages, an upper bound. Neighbours are counted within 1.32 times the cation's usual distance to its three nearest anions, and their means are over the cations. The mean bond length averages each kind of bond's median. The formation energy is from the elements' crystals and molecules, with no correction. The electrons' responses are plain r²SCAN's. The spectrum is of independent electrons on a finer mesh, with the empty bands raised by HSE06's shift. Tauc's line is fitted where α is 30,000 to 100,000 per cm, and no gap is given where it ends well below the cells' lowest transitions. The index is at 633 nm, from ε∞ in a finite field, with that spectrum's dispersion.", "check_against_measurements": {"summary": "Against measurements on dense films and bulk glasses of oxides and oxynitrides, this method's mean error, and its root-mean-square error in a change, were: density 1% low and 5% (45 cases); Young's modulus 18% low and 21% (29 cases); index 1% high and 3% (34 cases); dielectric constant κ 3% low and 37% (76 cases); Tauc gap 13% low and 23% (31 cases, and 1 with no value). Over amorphous materials of all sorts, they were 1% high and 2% for 50 bond lengths, and 1% high and 13% for 53 coordination numbers. No formation energy or thermal conductivity was compared.", "properties": {"density": {"bar": "met", "least_change_taken_as_resolved": "12%"}, "Young's modulus": {"bar": "missed, with an error in a change of 21% (23% among films), against a bar of 11% and 64% for predicting no change", "least_change_taken_as_resolved": "26%"}, "refractive index": {"bar": "missed, with an error in a change of 4.1% among films, against a bar of 3.5% and 19% for predicting no change", "least_change_taken_as_resolved": "7%"}, "dielectric constant κ": {"bar": "missed, with an error in a change of 37% (45% among films), against a bar of 15% and 90% for predicting no change", "least_change_taken_as_resolved": "57%"}, "Tauc gap": {"bar": "missed, with an error in a change of 23%, against a bar of 9% and 39% for predicting no change", "least_change_taken_as_resolved": "26%"}, "mean bond length": {"bar": "missed, with an error in a change of 2.7% among films, against a bar of 2% and 22% for predicting no change", "least_change_taken_as_resolved": "4%"}, "mean coordination number": {"bar": "missed, with an error in a change of 13% (15% among films), against a bar of 10% and 69% for predicting no change", "least_change_taken_as_resolved": "17%"}}}, "atoms_in_the_cell": {"Al": 4, "O": 68, "Si": 27, "Ti": 4}, "density_g_per_cm3": 2.323, "youngs_modulus_gpa": 66.977, "mean_coordination": 4.114, "mean_bond_length_angstrom": 1.67, "formation_energy_ev_per_atom": -3.027, "static_dielectric_constant": 4.388, "refractive_index": 1.531, "tauc_gap_ev": 5.078, "bulk_modulus_gpa": 39.583, "shear_modulus_gpa": 27.495, "electronic_dielectric_constant": 2.306, "hse06_gap_between_levels_at_gamma_ev": 4.465, "failures": [], "structure_from_the_learned_potential": {"cubic_cell_side_angstrom": 11.525, "positions_angstrom": {"Al": [[6.997, 1.109, 10.32], [5.535, 5.859, 5.564], [6.437, 2.201, 3.426], [4.119, 2.89, 4.535]], "O": [[0.337, 0.421, 9.009], [0.166, 3.902, 3.515], [3.801, 0.947, 4.851], [4.65, 9.767, 10.018], [4.42, 11.467, 0.527], [3.285, 1.16, 7.781], [9.059, 7.015, 3.704], [2.908, 5.328, 7.394], [2.97, 8.863, 5.017], [2.627, 3.077, 3.38], [9.884, 6.822, 0.539], [10.468, 7.095, 5.939], [7.319, 6.609, 1.096], [11.466, 0.317, 0.152], [9.762, 1.934, 1.243], [2.99, 7.979, 2.529], [5.616, 2.333, 7.58], [6.004, 0.521, 3.52], [5.08, 1.498, 9.896], [5.005, 3.178, 2.892], [4.102, 5.783, 1.344], [2.092, 5.368, 9.927], [6.113, 4.754, 6.773], [5.656, 9.111, 0.849], [1.07, 3.655, 8.201], [7.799, 2.761, 2.638], [6.925, 8.453, 3.475], [10.269, 9.026, 10.554], [3.926, 10.413, 3.145], [2.008, 5.465, 2.441], [3.004, 3.093, 6.004], [7.991, 1.131, 8.905], [11.201, 8.89, 1.505], [8.066, 3.688, 9.012], [1.041, 1.696, 4.926], [10.681, 9.059, 4.117], [11.46, 9.551, 8.132], [1.381, 9.993, 3.153], [1.954, 7.122, 0.278], [8.803, 4.367, 0.78], [1.462, 11.194, 6.72], [2.197, 1.138, 10.67], [0.442, 7.386, 9.55], [0.006, 2.608, 10.34], [10.604, 11.226, 2.568], [3.597, 3.412, 9.079], [7.979, 7.755, 5.966], [8.25, 5.971, 10.236], [10.43, 4.783, 9.304], [0.059, 6.66, 3.554], [3.072, 7.745, 9.493], [10.198, 2.492, 8.03], [6.744, 5.977, 4.355], [8.606, 9.069, 1.092], [9.555, 7.953, 8.276], [7.387, 2.222, 0.057], [5.894, 2.741, 5.068], [2.235, 10.203, 9.145], [3.549, 3.041, 0.622], [6.754, 11.044, 10.912], [5.168, 10.203, 5.413], [1.556, 5.318, 5.155], [8.717, 5.728, 7.533], [5.017, 7.465, 5.917], [0.689, 1.701, 2.241], [3.971, 9.238, 7.495], [7.977, 2.662, 6.639], [4.118, 4.931, 4.911]], "Si": [[4.364, 2.1, 8.506], [10.45, 7.478, 4.361], [5.407, 10.324, 11.338], [2.799, 9.295, 3.46], [10.947, 0.929, 1.567], [9.16, 7.159, 6.925], [6.46, 3.224, 6.535], [1.025, 10.721, 8.213], [11.176, 3.392, 8.959], [11.334, 9.804, 2.835], [7.614, 7.305, 4.406], [1.858, 6.947, 10.186], [4.325, 8.891, 5.963], [8.573, 2.398, 8.139], [8.397, 2.824, 1.154], [0.905, 5.326, 3.677], [0.59, 1.103, 10.435], [2.785, 6.705, 1.591], [8.556, 5.888, 0.316], [2.42, 4.435, 8.672], [9.996, 8.447, 0.521], [3.519, 9.231, 9.027], [10.816, 8.472, 9.14], [2.834, 4.726, 5.906], [4.817, 11.248, 4.217], [8.841, 5.099, 9.023], [1.069, 2.534, 3.554]], "Ti": [[2.371, 1.127, 6.13], [3.797, 1.429, 11.311], [7.067, 8.317, 1.656], [3.687, 4.088, 2.013]]}}, "structure_relaxed_by_dft": {"cubic_cell_side_angstrom": 11.532, "positions_angstrom": {"Al": [[6.987, 1.107, 10.339], [5.533, 5.858, 5.532], [6.461, 2.186, 3.446], [4.124, 2.858, 4.537]], "O": [[0.36, 0.451, 9.001], [0.181, 3.902, 3.513], [3.816, 0.947, 4.848], [4.635, 9.789, 10.036], [4.428, 11.496, 0.545], [3.315, 1.144, 7.765], [9.062, 7.028, 3.687], [2.933, 5.318, 7.392], [2.951, 8.89, 5.033], [2.646, 3.071, 3.377], [9.876, 6.828, 0.536], [10.472, 7.093, 5.927], [7.308, 6.621, 1.093], [11.486, 0.33, 0.138], [9.773, 1.946, 1.238], [3.011, 7.978, 2.551], [5.619, 2.381, 7.606], [6.034, 0.503, 3.542], [5.087, 1.5, 9.91], [5.018, 3.13, 2.896], [4.127, 5.787, 1.368], [2.075, 5.375, 9.919], [6.126, 4.774, 6.749], [5.619, 9.112, 0.859], [1.068, 3.657, 8.187], [7.816, 2.776, 2.657], [6.913, 8.457, 3.483], [10.225, 9.038, 10.559], [3.934, 10.419, 3.153], [2.036, 5.466, 2.466], [3.011, 3.084, 6.002], [7.987, 1.135, 8.928], [11.191, 8.897, 1.492], [8.069, 3.696, 9.026], [1.063, 1.692, 4.914], [10.684, 9.065, 4.102], [11.453, 9.575, 8.161], [1.383, 9.99, 3.132], [1.956, 7.101, 0.301], [8.789, 4.373, 0.768], [1.458, 11.202, 6.715], [2.224, 1.151, 10.667], [0.429, 7.411, 9.594], [0.028, 2.632, 10.35], [10.614, 11.237, 2.552], [3.577, 3.396, 9.099], [7.978, 7.737, 5.961], [8.251, 5.988, 10.234], [10.437, 4.796, 9.311], [0.063, 6.662, 3.549], [3.057, 7.759, 9.528], [10.198, 2.5, 8.051], [6.753, 5.966, 4.331], [8.582, 9.07, 1.108], [9.571, 7.943, 8.271], [7.378, 2.212, 0.08], [5.902, 2.732, 5.078], [2.243, 10.22, 9.128], [3.553, 3.069, 0.629], [6.752, 11.047, 10.936], [5.163, 10.204, 5.43], [1.571, 5.322, 5.159], [8.731, 5.721, 7.529], [5.006, 7.462, 5.866], [0.702, 1.702, 2.226], [3.989, 9.198, 7.513], [7.979, 2.665, 6.655], [4.127, 4.913, 4.887]], "Si": [[4.365, 2.099, 8.517], [10.457, 7.483, 4.349], [5.396, 10.335, 11.357], [2.801, 9.304, 3.466], [10.96, 0.937, 1.554], [9.169, 7.154, 6.92], [6.467, 3.238, 6.537], [1.022, 10.737, 8.214], [11.188, 3.405, 8.965], [11.34, 9.813, 2.821], [7.615, 7.3, 4.396], [1.848, 6.95, 10.214], [4.319, 8.89, 5.967], [8.572, 2.398, 8.156], [8.401, 2.829, 1.163], [0.914, 5.329, 3.683], [0.613, 1.123, 10.435], [2.801, 6.704, 1.612], [8.546, 5.898, 0.312], [2.419, 4.438, 8.671], [9.973, 8.456, 0.522], [3.517, 9.232, 9.039], [10.808, 8.484, 9.157], [2.85, 4.718, 5.902], [4.829, 11.25, 4.229], [8.847, 5.109, 9.027], [1.087, 2.535, 3.542]], "Ti": [[2.37, 1.116, 6.129], [3.81, 1.452, 11.338], [7.039, 8.322, 1.663], [3.727, 4.094, 2.035]]}}, "run_times": ["melt and quench on the learned potential PET-MAD-S 1.6 (with VASP's single points, to correct its pressure), 6 runs (98 to 103 atoms): 6,435 to 7,390 s each on 4 vCPUs (AMD EPYC).", "r²SCAN+rVV10 relaxation in VASP, 6 runs (98 to 103 atoms): 296 to 971 s each on 16 vCPUs (AMD EPYC, Intel Xeon).", "r²SCAN response to a field in VASP, 4 runs (98 to 103 atoms): 1,462 to 1,875 s each on 16 vCPUs (AMD EPYC, Intel Xeon).", "r²SCAN+rVV10 force constants in VASP, 4 runs (98 to 103 atoms): 387 to 2,026 s each on 16 vCPUs (AMD EPYC, Intel Xeon).", "r²SCAN+rVV10 elastic constants in VASP, 6 runs (98 to 103 atoms): 713 to 1,137 s each on 16 vCPUs (AMD EPYC, Intel Xeon).", "HSE06 levels in VASP, 4 runs (98 to 103 atoms): 127 to 187 s each on 16 vCPUs (AMD EPYC).", "r²SCAN optical spectrum in VASP, 4 runs (98 to 103 atoms): 452 to 799 s each on 16 vCPUs (AMD EPYC).", "r²SCAN response to a field in VASP (again, by damped steps, as the Born charges had missed their sum rule), 2 runs (98 atoms): 1,593 to 2,273 s each on 16 vCPUs (AMD EPYC, Intel Xeon)."]}